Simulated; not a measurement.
{"formula": "BeFe2Br8", "space_group": "P1", "property": "altermagnetism and spin splitting", "method": {"name": "r²SCAN+U+rVV10 (U = 2.5 eV on Fe)", "program": "dft", "known_error": "Its classing of a given order agreed with a second analysis for all 137 antiferromagnets in our tests, so it is as sure as the calculated order and structure."}, "notes": ["The remaining notes are on the crystal's structure and ground state.", "In our tests on five chlorides and bromides, the gap in r²SCAN with a U was up to 1.5 eV too narrow.", "r²SCAN+U+rVV10 can choose the wrong magnetic order, or give one to a crystal that really has none."], "caution": "The crystal's structure or ground state is in some doubt; see the notes after the results.", "structure": {"cell": {"a": 6.533, "b": 7.77, "c": 6.747, "alpha": 88.96, "beta": 98.69, "gamma": 75.8}, "sites": [["Be", "1a", 0, 0, 0], ["Fe", "1a", 0.2618, 0.6624, 0.8484], ["Fe", "1a", 0.5145, 0.1092, 0.2526], ["Br", "1a", 0.1083, 0.7351, 0.1562], ["Br", "1a", 0.1132, 0.4657, 0.6646], ["Br", "1a", 0.122, 0.2019, 0.1726], ["Br", "1a", 0.121, -0.0295, 0.7113], ["Br", "1a", 0.6219, 0.8385, 0.4265], ["Br", "1a", 0.626, 0.5875, 0.9166], ["Br", "1a", 0.6171, 0.3362, 0.4188], ["Br", "1a", 0.6493, 0.0885, 0.9319]], "relaxed_in": "r²SCAN+U+rVV10 (U = 2.5 eV on Fe)", "starting_structure": "a guess, made by putting other elements into another crystal's structure, and relaxing or resizing it with learned potentials"}, "values": {"is_altermagnet": false, "largest_spin_moment_within_a_sphere_μB": 3.84}, "ground_state": {"method": "r²SCAN+U+rVV10", "program": "dft", "energy_above_hull_meV_per_atom": 60, "magnetic_order": "antiferromagnetic"}, "notes_on_the_results": {"notes": ["In the calculated order, spins are opposed in all of the Fe1–Fe2 pairs at 4.83 Å and in none at 4.90 Å. An element's sites are numbered as they come in the structure. The real crystal's pattern can be another.", "It isn't an altermagnet, since a translation takes one spin's atoms to the other's, which makes the two spins' bands the same at every k-point. None of the orders that were searched is one.", "The remaining notes are on the crystal's structure and ground state.", "The crystal's relaxation moved far from the starting structure."]}}